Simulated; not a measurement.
{"formula": "Na3Ca2TaS6", "space_group": "C2/m", "property": "electric field gradients and quadrupole couplings", "method": {"name": "r²SCAN", "program": "dft", "known_error": "In our tests on 74 crystals, 83 quadrupole couplings of various elements lay typically 10% from the measured ones, and within 25% four times in five, though small ones can be far off."}, "notes": ["The gradients are for atoms at rest. Vzz is the tensor's principal value of largest size. A coupling is the size of eQVzz/h, for the isotope's tabulated quadrupole moment Q (Stone, IAEA, INDC(NDS)-0833, 2021). A site's number counts its element's sites in the structure's order.", "Spin–orbit coupling is left out, which can move the gradients at and beside Ta. In our tests it moved some heavy elements' by next to nothing, and Bi's in Bi₂Se₃ by over half.", "The remaining notes are on the crystal's structure and ground state.", "The gap in r²SCAN is typically 20 to 30% too narrow, by our tests."], "values": {"sites": {"Na1": {"Vzz_1e21_V_per_m2": 1.05, "asymmetry": 0.42, "Vzz_axis": "towards a neighbouring S", "isotope": "23Na", "quadrupole_coupling_size_MHz": 2.64, "highest_NQR_line_MHz": 1.36}, "Na2": {"Vzz_1e21_V_per_m2": -0.55, "asymmetry": 0.0, "Vzz_axis": "towards a neighbouring S", "isotope": "23Na", "quadrupole_coupling_size_MHz": 1.38, "highest_NQR_line_MHz": 0.692}, "Ca": {"Vzz_1e21_V_per_m2": 0.65, "asymmetry": 0.19, "isotope": "43Ca", "quadrupole_coupling_size_MHz": 0.64, "highest_NQR_line_MHz": 0.137}, "Ta": {"Vzz_1e21_V_per_m2": -4.91, "asymmetry": 0.39, "isotope": "181Ta", "quadrupole_coupling_size_MHz": 377, "highest_NQR_line_MHz": 79.4}, "S1": {"Vzz_1e21_V_per_m2": 3.47, "asymmetry": 0.19, "isotope": "33S", "quadrupole_coupling_size_MHz": 5.83, "highest_NQR_line_MHz": 2.93}, "S2": {"Vzz_1e21_V_per_m2": 4.1, "asymmetry": 0.13, "isotope": "33S", "quadrupole_coupling_size_MHz": 6.88, "highest_NQR_line_MHz": 3.45}}}, "structure": {"cell": {"a": 6.781, "b": 11.745, "c": 6.913, "beta": 109.35}, "sites": [["Na", "2a", 0, 0, 0], ["Na", "4g", 0, 0.3312, 0], ["Ca", "4h", 0, 0.1667, 0.5], ["Ta", "2d", 0, 0.5, 0.5], ["S", "4i", 0.2764, 0, 0.7192], ["S", "8j", 0.2241, 0.3504, 0.7232]], "relaxed_in": "r²SCAN", "starting_structure": "a calculated one from the Alexandria database"}, "ground_state": {"method": "r²SCAN", "program": "dft", "energy_above_hull_meV_per_atom": 17, "magnetic_order": "none"}, "run_times": {"this_property": ["r²SCAN single point with electric field gradients (12 atoms, 180 k-points): 18 s on 4 vCPUs (Intel Xeon)."]}}